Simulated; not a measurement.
{"formula": "CuZn2AlTe4", "space_group": "I-42m", "property": "Seebeck coefficient against doping and temperature", "of": {"carriers": "holes"}, "method": {"name": "Boltzmann equation at a constant relaxation time, on r²SCAN's bands with spin–orbit coupling and without rVV10", "program": "The DFT code and BoltzTraP2 26.3.1"}, "notes": ["BoltzTraP2 interpolated the bands from 170 k-points that symmetry leaves distinct, and misses further points near the edges by about 2 meV.", "Each mass is that of one parabolic band with as many holes and the same conductivity or Seebeck coefficient.", "The values without an axis are for grains of all orientations side by side.", "While one sign of carrier conducts, the coefficient depends on how the relaxation time changes with energy, and not on its length. The second set of values has scattering in proportion to the density of states, which in doped crystals missed measurements by more, nearly always falling short, and sometimes had the wrong sign.", "The highest power factor is sought among the dopings of 10¹⁷ to 10²¹ per cm³ that give the coefficient the carriers' own sign, and leave the Fermi level within 0.5 eV of the gap.", "Doping only moves the Fermi level in the static crystal's bands, which is crude at 10²¹ per cm³. Phonon drag and polarons are left out, and whether the crystal can be so doped or so heated isn't calculated.", "The remaining notes are on the crystal's structure and ground state.", "r²SCAN+rVV10 puts Cu's and Ag's filled d levels too high, so such a compound's gap is typically 0.6 to 1.1 eV too narrow, and can close.", "With spin–orbit coupling a gap in r²SCAN+rVV10 is usually too narrow, so it needn't be nearer the real one than the gap without."], "caution": "Some of these results are doubtful; see the notes after them.", "structure": {"cell": {"a": 6.049, "c": 12.053}, "sites": [["Cu", "2a", 0, 0, 0], ["Zn", "4d", 0, 0.5, 0.25], ["Al", "2b", 0, 0, 0.5], ["Te", "8i", 0.2457, 0.2457, 0.1226]], "relaxed_in": "r²SCAN+rVV10", "starting_structure": "a calculated one from the Alexandria database"}, "values": {"net_doping_per_cm3": [1e+18, 1e+19, 1e+20, 1e+21], "seebeck_coefficient_microvolt_per_K": {"300 K": [456, 266, 108, 36], "600 K": [564, 368, 186, 70], "900 K": [630, 433, 244, 102]}, "seebeck_coefficient_with_scattering_by_density_of_states_microvolt_per_K": {"300 K": [356, 182, 62, 7], "600 K": [480, 287, 119, 16], "900 K": [545, 349, 165, 31]}, "seebeck_coefficient_by_axis_microvolt_per_K": {"a": {"300 K": [461, 270, 108, 36], "600 K": [565, 368, 186, 70], "900 K": [630, 432, 243, 101]}, "c": {"300 K": [445, 259, 109, 35], "600 K": [562, 366, 187, 71], "900 K": [630, 433, 245, 104]}}, "conductivity_over_relaxation_time_1e18_per_ohm_m_s": {"300 K": [0.053, 0.53, 5.0, 36], "600 K": [0.048, 0.48, 4.6, 35], "900 K": [0.044, 0.43, 4.2, 33]}, "conductivity_over_relaxation_time_by_axis_1e18_per_ohm_m_s": {"a": {"300 K": [0.052, 0.52, 4.9, 36], "600 K": [0.048, 0.48, 4.6, 35], "900 K": [0.043, 0.43, 4.2, 33]}, "c": {"300 K": [0.057, 0.55, 5.0, 37], "600 K": [0.049, 0.49, 4.7, 36], "900 K": [0.044, 0.44, 4.3, 34]}}, "undoped_seebeck_coefficient_microvolt_per_K": {"900 K": -433}, "undoped_seebeck_coefficient_with_scattering_by_density_of_states_microvolt_per_K": {"900 K": -754}, "undoped_seebeck_coefficient_by_axis_microvolt_per_K": {"a": {"900 K": -465}, "c": {"900 K": -361}}, "undoped_conductivity_over_relaxation_time_1e18_per_ohm_m_s": {"900 K": 0.00036}, "undoped_conductivity_over_relaxation_time_by_axis_1e18_per_ohm_m_s": {"a": {"900 K": 0.00038}, "c": {"900 K": 0.00034}}, "undoped_carriers_of_each_sign_per_cm3": {"900 K": 2400000000000000.0}, "fermi_level_below_the_valence_band_top_eV": {"300 K": [-0.06, 0.0, 0.1, 0.35], "600 K": [-0.19, -0.07, 0.07, 0.34], "900 K": [-0.35, -0.17, 0.02, 0.31]}, "conductivity_mass_in_electron_masses": {"300 K": [0.53, 0.54, 0.57, 0.77], "600 K": [0.58, 0.59, 0.61, 0.8], "900 K": [0.65, 0.65, 0.67, 0.85]}, "seebeck_mass_in_electron_masses": {"300 K": [0.74, 0.77, 0.85, 1.2], "600 K": [0.86, 0.87, 0.92, 1.2], "900 K": [0.96, 0.96, 1.0, 1.2]}, "highest_power_factor_over_relaxation_time_1e10_W_per_m_K2_s": {"300 K": 5.8, "600 K": 18, "900 K": 35}, "doping_at_that_power_factor_per_cm3": {"300 K": 8e+19, "600 K": 4e+20, "900 K": 7e+20}, "seebeck_coefficient_at_that_power_factor_microvolt_per_K": {"300 K": 123, "600 K": 102, "900 K": 116}, "gap_of_these_bands_eV": 1.54}, "ground_state": {"method": "r²SCAN+rVV10", "program": "dft", "energy_above_hull_meV_per_atom": 0, "magnetic_order": "none"}, "notes_on_the_results": {"notes": ["The bands have a gap of 1.54 eV, against a gap of 1.72 eV without spin–orbit coupling.", "Within 0.3 eV of their top, the valence bands have maxima at Γ (one valley) and at Γ (one valley, 0.03 eV lower).", "The undoped values hang on the gap, and the coefficient above all on the assumption that electrons and holes have the same relaxation time. At 900 K they hold only for a perfect crystal, since a real one's defects can outnumber so few carriers. At 900 K the coefficient can be tens of μV/K off, since the sums count no state over 18 kT from the Fermi level. At 300 and 600 K the gap is too wide for the sums to give them."], "on_the_method": {"known_error": "In our only tests with gaps over 1 eV in r²SCAN, on three oxides and TiCoSb, whose gaps reach 2.2 eV, it fell short of all 14 measured coefficients, typically by a third."}}, "run_times": {"this_property": ["r²SCAN single point, 2 runs (8 atoms): 7 s (75 k-points) and 10 s (200 k-points) on 4 vCPUs (AMD EPYC).", "r²SCAN single point with band energies, 2 runs (8 atoms, 75 k-points): 7 s (bands at 13 k-points) and 11 s (bands at 49 k-points) on 4 vCPUs (AMD EPYC).", "r²SCAN+SOC single point with band energies, 4 runs (8 atoms, 75 k-points): from 13 s (bands at 15 k-points) to 41 s (bands at 100 k-points) on 16 vCPUs (AMD EPYC), summing to 1.7 min.", "BoltzTraP2, band interpolation and Boltzmann transport (8 atoms, 18 bands, 170 irreducible k-points): 12 s on 4 vCPUs (AMD EPYC).", "BoltzTraP2, band interpolation and search for valleys (8 atoms, 18 bands, 170 irreducible k-points): 10 s on 4 vCPUs (AMD EPYC).", "Together these used 30 vCPU-minutes."]}}